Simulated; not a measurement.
{"formula": "La2AgZn", "space_group": "P4/mmm", "property": "magnetic moments under pressure", "method": {"name": "r²SCAN, from cells of slightly less and more volume with the shape and atoms relaxed, at 0 K", "program": "dft", "known_error": "In our tests of r²SCAN on three strongly magnetic metals, the net moment's fall with pressure was within 12% of the measured one in two of them, but three times too small in YFe₂, and in 29 crystals whose d ln m/d ln V was 1 or more, another meta-GGA found no magnetic order in half, and typically differed by a factor of two in the rest."}, "caution": "Some of these results are doubtful; see the notes after them.", "structure": {"cell": {"a": 3.807, "c": 7.463}, "sites": [["La", "2g", 0, 0, 0.2597], ["Ag", "1c", 0.5, 0.5, 0], ["Zn", "1d", 0.5, 0.5, 0.5]], "relaxed_in": "r²SCAN", "starting_structure": "a calculated one from the Alexandria database"}, "values": {"log_moment_slope_with_log_volume": null, "hydrostatic_bulk_modulus_GPa": 49.9}, "ground_state": {"method": "r²SCAN", "program": "dft", "energy_above_hull_meV_per_atom": 2, "magnetic_order": "ferromagnetic", "kind_of_order_is_decided_in_this_method": false}, "notes_on_the_results": {"notes": ["With 2% less and more volume (steps of 0.02 in ln V), and the shape and atoms relaxed, in the same magnetic order, the pressure changes by +1.03 and −0.96 GPa, which is a bulk modulus of 49.9 GPa. Each 1% of volume changes a by 0.24% and c by 0.51%.", "The integral of the spin density's size, which is 0.08 μB per atom, changes by −13.78% when squeezed and by +8.21% when stretched. Those make no single slope, as where the spin state changes. The squeezed side alone gives a d ln m/d ln V of 6.89 and the stretched side 4.10, and neither counts as a result.", "The remaining notes are on the crystal's structure and ground state.", "Learned potentials relaxed some other structures of this formula and put them higher, and DFT didn't calculate them, so one may still be lower.", "DFT often gives a metal weak moments that the real one lacks, so this one's may not be real."]}, "run_times": {"this_property": ["r²SCAN relaxation in a fixed cell, 7 runs (4 atoms, 1,960 k-points, spin-polarised): from 21 s (1 step) to 47 s (3 steps) on 16 vCPUs (Intel Xeon), summing to 3.6 min."]}}